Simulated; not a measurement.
{"formula": "Mg2Co3O8", "space_group": "P-1", "property": "magnetic ordering temperature, exchange couplings and magnons", "method": {"name": "r²SCAN+U (U = 2.3 eV on Co) fit to collinear orders' energies, with a classical Monte Carlo", "program": "The DFT code and UppASD 6.0.2", "known_error": "On oxides and fluorides with a U it was mostly too low, and came within a quarter of the measured ordering temperature for 7 of 9 in our first test but only 1 of 11 in a second, where it gave 0.1 to 2 times the measured one, and it was far too high for a ferromagnetic iodide."}, "notes": ["These values belong to the calculated collinear order, which may well not be the real one, and another order would have others.", "The couplings are from the energies of collinear orders, with the relaxed crystal held. 23 runs were made, in cells of up to 52 atoms. The k-meshes have 16 to 32 points.", "The Curie–Weiss temperature is much rougher than an ordering temperature, and can have the wrong sign where couplings compete.", "A coupling's neighbours are the number of such pairs that an atom of its first site has, on average.", "With the same couplings, quantum spins S would have mean-field and Curie–Weiss temperatures (S + 1)/S times as large as these classical ones.", "With a U the couplings and magnons may still be too strong. Classical spins order too low, which can hide that in the temperature.", "An element's sites are numbered as they come in the structure.", "The remaining notes are on the crystal's structure and ground state.", "In our tests on oxides, the gap in r²SCAN with a U missed measured ones by 0.5 eV on average, and was about as often too wide as too narrow.", "r²SCAN+U can choose the wrong magnetic order, or give one to a crystal that really has none.", "With a U, an order of the d orbitals can distort a crystal far more than it really does."], "values": {"neel_temperature_K": null, "mean_field_temperature_K": null, "curie_weiss_temperature_K": -4.1, "model_keeps_the_order": null, "magnon_bandwidth_meV": null, "mean_spins_with_what_they_induce_μB": {"Co1": 1.0, "Co2": 1.0}, "chief_couplings": [{"pair": "Co2–Co2", "distance_Å": 2.72, "neighbours": 1, "spins": "opposed", "J_meV": -2.61}, {"pair": "Co2–Co2", "distance_Å": 2.89, "neighbours": 1, "spins": "parallel", "J_meV": -0.37}, {"pair": "Co2–Co2", "distance_Å": 4.75, "neighbours": 2, "spins": "parallel", "J_meV": 0.15}, {"pair": "Co2–Co2", "distance_Å": 5.41, "neighbours": 1, "spins": "opposed", "J_meV": -3.29}, {"pair": "Co2–Co2", "distance_Å": 5.6, "neighbours": 2, "spins": "opposed", "J_meV": -0.07}, {"pair": "Co1–Co2", "distance_Å": 2.77, "neighbours": 2, "spins": "parallel", "J_meV": 3.08}, {"pair": "Co1–Co2", "distance_Å": 2.79, "neighbours": 2, "spins": "parallel", "J_meV": -1.28}, {"pair": "Co1–Co2", "distance_Å": 4.76, "neighbours": 2, "spins": "opposed", "J_meV": -0.26}, {"pair": "Co1–Co2", "distance_Å": 4.81, "neighbours": 2, "spins": "opposed", "J_meV": 0.42}, {"pair": "Co1–Co2", "distance_Å": 4.96, "neighbours": 2, "spins": "opposed", "J_meV": -0.51}, {"pair": "Co1–Co2", "distance_Å": 4.96, "neighbours": 2, "spins": "parallel", "J_meV": -0.09}, {"pair": "Co1–Co1", "distance_Å": 4.75, "neighbours": 2, "spins": "parallel", "J_meV": 1.8}]}, "structure": {"cell": {"a": 4.752, "b": 5.6, "c": 5.744, "alpha": 61.2, "beta": 72.34, "gamma": 89.64}, "sites": [["Mg", "2i", 0.1602, 0.7207, 0.5518], ["Co", "1a", 0, 0, 0], ["Co", "2i", 0.4954, 0.2587, 0.9977], ["O", "2i", 0.0975, 0.6644, 0.2201], ["O", "2i", 0.1007, 0.1161, 0.2225], ["O", "2i", 0.4147, 0.1, 0.79], ["O", "2i", 0.4356, 0.5967, 0.7877]], "relaxed_in": "r²SCAN+U (U = 2.3 eV on Co)", "starting_structure": "a calculated one from the Materials Project"}, "ground_state": {"method": "r²SCAN+U", "program": "dft", "energy_above_hull_meV_per_atom": 90, "magnetic_order": "antiferromagnetic"}, "notes_on_the_results": {"notes": ["They are fitted to E = −Σ J e·e over pairs of unit vectors, so a positive J favours parallel spins. There are 16 couplings, out to 5.6 Å, which take in those of longer bonds. Of the couplings, 4 are too small to tell from none, and taken as none. The fit has no separate term for 3 bonds within that reach, the shortest at 5.53 Å, so their couplings are either missing or taken in by others. The fit misses the energies by 0.07 meV per spin, where those energies span 8.0 meV per spin.", "All of one atom's couplings add up to: Co1 +7.70, Co2 +8.03 meV. In such a sum each counts as positive where it favours this order. In the model, parallel spins lie 4.5 meV per spin above this order, with the structure held.", "Cooled in UppASD, the model ends in a spiral or canted state, 0.09 meV per spin below this order. That gain is 2.3% of the cooled state's energy. In that state the Co1–Co2 pairs at 2.79 Å that are parallel in this order have a mean cosine of +0.26, and the Co1–Co1 pairs at 4.75 Å that are parallel in this order have a mean cosine of +0.62. The gain is under twice what the fit misses its own energies by, so it doesn't show which state is really lower.", "In a classical Monte Carlo (UppASD) the cooled state orders at 12 K, against 31 K in mean field. Since that state isn't the collinear order that was calculated, neither of its temperatures is given as a value.", "The remaining notes are on the crystal's structure and ground state.", "The crystal's relaxation began in space group C2/m with 13 atoms in the primitive cell, and didn't keep that symmetry.", "Another structure of this formula, one from the Materials Project in space group P6_3mc, lies 12 meV per atom below the crystal."]}, "run_times": {"this_property": ["r²SCAN+U single point, 23 runs (spin-polarised): from 9 s (26 atoms, 32 k-points) to 29 s (52 atoms, 16 k-points) on 16 vCPUs (AMD EPYC), summing to 6.7 min.", "UppASD, classical Heisenberg Monte Carlo temperature scan with the model's ground state (6 spins and 40 couplings per cell, supercells of some thousands of spins): 55 s on 16 vCPUs (AMD EPYC).", "Together these used 2.0 vCPU-hours."]}}